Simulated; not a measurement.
{"formula": "Pb(SeH)Br", "space_group": "C2/m", "property": "electric field gradients and quadrupole couplings", "method": {"name": "r²SCAN+rVV10", "program": "dft", "known_error": "In our tests on 74 crystals, 83 quadrupole couplings of various elements lay typically 10% from the measured ones, and within 25% four times in five, though small ones can be far off."}, "notes": ["The gradients are for atoms at rest. Vzz is the tensor's principal value of largest size. A coupling is the size of eQVzz/h, for the isotope's tabulated quadrupole moment Q (Stone, IAEA, INDC(NDS)-0833, 2021).", "Spin–orbit coupling is left out, which can move the gradients at and beside Pb. In our tests it moved some heavy elements' by next to nothing, and Bi's in Bi₂Se₃ by over half.", "We haven't compared a gradient at Pb with measurement, so the known error doesn't cover it.", "Our tests had no ²H.", "The remaining notes are on the crystal's structure and ground state.", "Without spin–orbit coupling, the gap in r²SCAN+rVV10 of a compound of Pb, Bi or Po can be far wider than the real one, as it is in PbTe and Bi₂Te₃.", "With spin–orbit coupling a gap in r²SCAN+rVV10 is usually too narrow, so it needn't be nearer the real one than the gap without."], "values": {"sites": {"Pb": {"Vzz_1e21_V_per_m2": 29.8, "asymmetry": 0.12}, "H": {"Vzz_1e21_V_per_m2": 1.69, "asymmetry": 0.02, "isotope": "2H", "quadrupole_coupling_size_MHz": 0.117, "highest_NQR_line_MHz": 0.088}, "Se": {"Vzz_1e21_V_per_m2": 26.0, "asymmetry": 0.11}, "Br": {"Vzz_1e21_V_per_m2": 13.3, "asymmetry": 0.0, "Vzz_axis": "towards a neighbouring Pb", "isotope": "79Br", "quadrupole_coupling_size_MHz": 99.3, "highest_NQR_line_MHz": 49.6}}}, "structure": {"cell": {"a": 11.537, "b": 4.338, "c": 9.093, "beta": 116.75}, "sites": [["Pb", "4i", 0.1792, 0, 0.1878], ["H", "4i", 0.0801, 0, 0.6451], ["Se", "4i", 0.1809, 0, 0.5884], ["Br", "4i", 0.4064, 0, 0.1214]], "relaxed_in": "r²SCAN+rVV10", "starting_structure": "a calculated one, made by putting other elements into a structure from the Materials Project or the Crystallography Open Database and relaxing it with the learned potential PET-OMat"}, "ground_state": {"method": "r²SCAN+rVV10", "program": "dft", "energy_above_hull_meV_per_atom": 27, "magnetic_order": "none"}, "notes_on_the_results": {"notes": ["By Löwdin's projections, Br's p orbital along the axis of Vzz holds 1.71 electrons, and the two across it 1.86 each on average. These counts move charge from anions to cations, so they compare only between sites with like neighbours, and to about 0.03 electron. In our tests an imbalance of under 0.2 electron followed the gradient poorly."]}, "run_times": {"this_property": ["r²SCAN+rVV10 single point with electric field gradients (8 atoms, 240 k-points): 26 s on 4 vCPUs (Intel Xeon).", "r²SCAN+rVV10 single point (8 atoms, 240 k-points): 33 s on 4 vCPUs (Intel Xeon).", "Together these used 3.9 vCPU-minutes."]}}